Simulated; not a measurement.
{"property": "migration barrier, by several methods", "host": "WS2", "host_structure": "bulk 2H", "defect": "interstitial Li", "charge": 1, "unpaired_electrons": 0, "definition": "The highest point of the lowest path that was found on which the guest can travel without end in at least one direction, counted from the defect's lowest form (a form is a relaxed local minimum), at a fixed charge and spin. As for diffusion in equilibrium, the path needn't pass through that form, though a guest that starts there has to get out of it first. The guest may take a host atom's site while that atom stays beside it (within 3.3 Å for the lowest form, unless the path has a lower one, and about 4.7 Å on the way, or 0.3 Å more in the larger cell). It leaves out the energy to form the defect, and any trapping at others. That path is r²SCAN's, for travel within the (0 0 1) plane. Only this charge was tried. It needn't be the stable one at a given Fermi level.", "in_every_method": "The structures are r²SCAN's, in fixed supercells on the host's measured lattice (Schutte et al., 1987, doi:10.1016/0022-4596(87)90057-0), and the other methods' values are at those. A method shares the doubts of those that it builds on. There is no zero-point, thermal or spin–orbit term, and the two functionals have no added dispersion term. The values are for supercells with no spin polarisation, and a state with opposite moments on two parts of the defect can be lower. A charged cell has a uniform background, and no correction, which would nearly cancel in a barrier.", "check_against_measurements": "Only the two functionals were set against measurements of anything like this defect. The search can miss a lower form or path, which no later method would mend, and a measured barrier can include trapping or be along a harder direction.", "methods": [{"method": "r²SCAN", "program": "dft", "how": "Plane-wave PAW DFT, on the host's measured lattice (Schutte et al., 1987, doi:10.1016/0022-4596(87)90057-0), with the supercell fixed and all atoms free, but for one far atom in each layer, whose two coordinates along the layer were fixed to keep the layers in register. Forms were relaxed from many starts and joined by climbing-image elastic bands, in r²SCAN at 420 eV, in 72 sites with one mean-value k-point. The search then went on from its low forms and hops in 192 sites with one mean-value k-point. In all it took 59 relaxations and 20 bands in r²SCAN. r²SCAN's barrier is from single points on the deciding structures, at 520 eV with 2×2×2 k-points. Those runs were made earlier, and aren't among the times below.", "known_error": "It missed 10 loosely measured barriers of interstitials, most in nitrides, by 0.43 eV on average (at worst 1.15 too low).", "barrier_eV": 0.54}, {"method": "HSE06", "program": "dft", "how": "r²SCAN's value, plus the change from r²SCAN to HSE06 in self-consistent single points, in 72 sites at 520 eV with one mean-value k-point.", "known_error": "With its own structures it did about as well as r²SCAN on those.", "barrier_eV": 0.49}, {"method": "RPA+ on r²SCAN's orbitals", "program": "dft", "how": "r²SCAN's value, plus the change from r²SCAN to exact exchange with random-phase correlation and a local short-range correction, evaluated once on r²SCAN's orbitals. That is for the whole cell of 72 sites at 500 eV, without the cores' correlation, at the one k-point (½, ½, 0).", "known_error": "It wasn't checked on this sort of defect, and was no nearer than r²SCAN to other guests' measured barriers. Another k-point moved its change by up to 0.24 eV in a test with a small gap, and by 0.03 or less in four others.", "barrier_eV": 0.58, "each_run_with_its_scf": ["23.9 minutes on 32 vCPUs, with 22 GiB", "24.3 minutes on 32 vCPUs, with 22 GiB"]}, {"method": "RPA+ on HSE06's orbitals", "program": "dft", "how": "HSE06's value, plus the change from HSE06 to exact exchange with random-phase correlation and a local short-range correction, evaluated once on HSE06's orbitals. That is for the whole cell of 72 sites at 500 eV, without the cores' correlation, at the one k-point (½, ½, 0).", "known_error": "It wasn't checked on this sort of defect, and was no nearer than r²SCAN to other guests' measured barriers. Other k-points moved its change by up to 0.05 eV in five hops in Si and Ge.", "doubts": ["Some of these results are doubtful; see the notes after them."], "barrier_eV": 0.57, "each_run_with_its_scf": ["28.2 minutes on 32 vCPUs, with 31 GiB", "31.6 minutes on 32 vCPUs, with 31 GiB"], "notes_on_the_results": {"doubts": ["The program warned of gap_may_close, as given below."]}}, {"method": "CCSD(T) embedded in RPA+", "program": "dft", "how": "The value in RPA+ on HSE06's orbitals, plus the change when coupled cluster with singles, doubles and perturbative triples replaces it for 58 electrons on and around 1 Li and 7 S, in the same cell and at the same k-point. It keeps about 8 to 11 virtual natural orbitals for each occupied one, with an MP2 correction for more. The rest of the crystal stays in RPA+.", "known_error": "It wasn't checked on this sort of defect, and was no nearer than r²SCAN to other guests' measured barriers. A larger region or more virtual orbitals moved it by up to 0.03 eV in five simple closed-shell hops.", "doubts": ["Some of these results are doubtful; see the notes after them."], "barrier_eV": 0.57, "each_run_with_its_scf_and_rpa": ["76.9 minutes on 32 vCPUs, with 41 GiB", "72.3 minutes on 32 vCPUs, with 41 GiB"], "notes_on_the_results": {"doubts": ["The program warned of gap_may_close, as given below."]}}], "warnings_in_those_runs": {"gap_may_close": "In an SCF for embedding: The band gap may be spurious or overestimated because this calculation uses exact exchange with too few k-points.", "correlation_precision": "With these settings, the correlated method runs partly below double precision."}, "structures": {"about": "r²SCAN's places in the smaller cell, in Å, of the atoms near the change, at the minimum and then at the saddle, where like atoms are paired by nearness. The saddle needn't lie beside the minimum, so the arrows needn't show a single hop, and an atom's periodic image may be nearer to the guest than the place that is shown. A star marks CCSD(T)'s region.", "unit_cell_ang": [[3.153, 0.0, 0.0], [-1.577, 2.731, 0.0], [0.0, 0.0, 12.323]], "supercell_ang": [[0.0, 10.922, 0.0], [-9.459, 5.461, 0.0], [0.0, 0.0, 12.323]], "atoms": ["Li* 0.00 0.00 0.00 → -1.06 0.61 -0.27", "S* -1.60 0.92 1.56 → -1.63 0.94 1.73", "S* 0.00 1.84 -1.56 → 0.08 1.86 -1.62", "S* -1.59 -0.92 -1.56 → -1.58 -1.00 -1.62", "S* 0.00 -1.84 1.56 → -0.02 -1.80 1.58", "S* 1.59 0.92 1.56 → 1.55 0.92 1.58", "S* 1.59 -0.92 -1.56 → 1.59 -0.92 -1.56", "S* -3.15 1.82 -1.54 → -3.12 1.80 -1.54", "W -1.58 0.91 -3.12 → -1.55 0.90 -3.14"]}, "run_times": ["r²SCAN single point, in the DFT code, 2 runs (73 atoms): 11 to 12 s each on 16 vCPUs (AMD EPYC).", "HSE06 single point, in the DFT code, 2 runs (73 atoms): 71 s each on 16 vCPUs (AMD EPYC).", "RPA+ single point on r²SCAN's orbitals, in the DFT code, 2 runs (73 atoms): 1,437 to 1,460 s each on 32 vCPUs (AMD EPYC).", "RPA+ single point on HSE06's orbitals, in the DFT code, 2 runs (73 atoms): 1,696 to 1,899 s each on 32 vCPUs (AMD EPYC).", "CCSD(T) within RPA+ single point on HSE06's orbitals, in the DFT code, 2 runs (73 atoms): 4,341 to 4,617 s each on 32 vCPUs (AMD EPYC)."]}